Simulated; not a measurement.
{"formula": "Mn8O13F3", "space_group": "P1", "property": "relaxed structure and formation energy", "method": {"name": "r²SCAN+U (U = 1.7 eV on Mn)", "program": "dft", "known_error": "On oxides and halides with a U in our tests, it missed measured formation enthalpies by 0.03 eV per atom and volumes by 1% on average. Its competing phases and elements may have used any of our builds. Put on one zero, their energies agreed within 0.13 meV per atom in nine of ten, but about one magnetic run in fifty ended in another state."}, "notes": ["A learned potential took the relaxation's first steps, and DFT finished it. No distortion of lower symmetry was looked for, except any that an order of spins or orbitals brings, so the crystal may be unstable against one.", "The hull is built from a list of measured and predicted phases of these elements, in the same method. Most of those were relaxed by a learned potential and then loosely by DFT, which in a few left the potential's cell as it was.", "The energies of the metals with a U, and of O₂, F₂ and Cl₂, each have a shift that is fitted to measured formation enthalpies.", "In our tests on fluorides of Cr and Co, the method favoured the metal's higher valence by about 0.2 eV per metal atom, which bears on the energy above the hull.", "A label such as Mn1 counts that element's sites, in the structure's order.", "The formation energy is relative to Mn's fitted energy, O₂'s fitted energy and F₂'s fitted energy.", "r²SCAN+U can choose the wrong magnetic order, or give one to a crystal that really has none."], "caution": "Some of these results are doubtful; see the notes after them.", "values": {"formation_energy_eV_per_atom": -1.983, "energy_above_hull_meV_per_atom": 62, "band_gap_eV": 0.0, "states_at_fermi_level_per_eV_per_atom": 0.04, "unenhanced_sommerfeld_coefficient_mJ_per_K2_per_mol_of_atoms": 0.1, "density_g_per_cm3": 4.96, "volume_Å3_per_atom": 9.83, "magnetic_order": "ferromagnetic", "kind_of_order_is_decided_in_this_method": false, "net_moment_μB_per_formula_unit": 27.0, "dimensions_of_bonding": 3, "is_polar": true, "nearest_neighbours_Å": {"Mn–O": 1.82, "Mn–F": 1.95}, "neighbours": {"Mn1, Mn2 and Mn4": "5 O at 1.82 to 1.97 Å and 1 F at 1.96 to 2.03 Å [MnO₅F octahedron, angles 79 to 98°]", "Mn3 and Mn6": "5 O at 1.82 to 2.02 Å and 1 F at 1.95 Å [MnO₅F octahedron, angles 81 to 100°]", "Mn5 and Mn7": "5 O at 1.90 to 2.03 Å and 1 F at 2.24 to 2.27 Å [MnO₅F octahedron, uneven bonds, angles 78 to 105°]", "Mn8": "4 O at 1.88 to 2.00 Å and 2 F at 1.97 and 2.15 Å [MnO₄F₂ octahedron, uneven bonds, angles 82 to 100°]", "O1, O2, O3, O4, O5, O7, O8, O9, O10, O12 and O13": "3 Mn at 1.82 to 2.03 Å", "O6 and O11": "3 Mn at 1.92 to 2.02 Å", "F1": "3 Mn (1 at 1.95, 1 at 2.03 and 1 at 2.15 Å)", "F2 and F3": "3 Mn (2 at 1.95 to 1.99 and 1 at 2.24 to 2.27 Å, the nearest two 134° apart)"}, "shortest_distances_of_other_pairs_Å": {"Mn–Mn": 2.8}, "lowest_mixture_of_other_formulas": [{"formula": "MnO2", "space_group": "P4_2/mnm", "share_of_atoms": 0.812, "formation_energy_eV_per_atom": -1.836, "structure_is_from": "the Materials Project"}, {"formula": "MnF2", "space_group": "P4_2/mnm", "share_of_atoms": 0.188, "formation_energy_eV_per_atom": -2.953, "structure_is_from": "the Materials Project"}], "energy_above_that_mixture_meV_per_atom": 62}, "structure": {"cell": {"a": 4.445, "b": 5.448, "c": 9.757, "alpha": 88.75, "beta": 88.34, "gamma": 87.21}, "sites": [["Mn", "1a", 0, 0, 0], ["Mn", "1a", -0.0013, 0.7109, 0.7531], ["Mn", "1a", 0.0127, 0.0106, 0.4907], ["Mn", "1a", 0.0455, 0.7318, 0.2469], ["Mn", "1a", 0.51, 0.2074, 0.2454], ["Mn", "1a", 0.5123, 0.5128, 0.5041], ["Mn", "1a", 0.5287, 0.534, 0.0032], ["Mn", "1a", 0.539, 0.2224, 0.7467], ["O", "1a", 0.2363, 0.7495, 0.9079], ["O", "1a", 0.2454, 0.97, 0.1532], ["O", "1a", 0.2661, 0.7579, 0.4127], ["O", "1a", 0.2885, 0.4851, 0.1651], ["O", "1a", 0.288, 0.4755, 0.6641], ["O", "1a", 0.2946, 0.2554, 0.4163], ["O", "1a", 0.7473, 0.2469, 0.0812], ["O", "1a", 0.7524, 0.4889, 0.8356], ["O", "1a", 0.7631, 0.256, 0.5792], ["O", "1a", 0.7783, 0.976, 0.8346], ["O", "1a", 0.7845, 0.7548, 0.5838], ["O", "1a", 0.7994, 0.7621, 0.0946], ["O", "1a", 0.8039, 0.9862, 0.3348], ["F", "1a", 0.2402, 0.9754, 0.6584], ["F", "1a", 0.2658, 0.2353, 0.9093], ["F", "1a", 0.7684, 0.5002, 0.3389]], "relaxed_in": "r²SCAN+U (U = 1.7 eV on Mn)", "before_relaxation": {"source": "a calculated one from the Materials Project", "space_group": "P1", "cell": {"a": 4.518, "b": 5.553, "c": 9.963, "alpha": 89.66, "beta": 89.58, "gamma": 87.5}, "sites": [["Mn", "1a", 0, 0, 0], ["Mn", "1a", 0.0058, 0.7022, 0.7529], ["Mn", "1a", 0.0172, 0.0095, 0.4935], ["Mn", "1a", 0.0408, 0.7254, 0.2481], ["Mn", "1a", 0.508, 0.202, 0.2465], ["Mn", "1a", 0.515, 0.5124, 0.504], ["Mn", "1a", 0.5234, 0.5243, 0.0059], ["Mn", "1a", 0.544, 0.2234, 0.748], ["O", "1a", 0.2422, 0.7472, 0.9129], ["O", "1a", 0.2467, 0.9676, 0.1579], ["O", "1a", 0.2647, 0.7548, 0.4134], ["O", "1a", 0.2863, 0.4794, 0.1657], ["O", "1a", 0.2923, 0.474, 0.6653], ["O", "1a", 0.2946, 0.2513, 0.4146], ["O", "1a", 0.7462, 0.2458, 0.0849], ["O", "1a", 0.7462, 0.4716, 0.8383], ["O", "1a", 0.765, 0.2564, 0.5846], ["O", "1a", 0.7821, 0.9756, 0.8342], ["O", "1a", 0.7936, 0.7526, 0.585], ["O", "1a", 0.7944, 0.7584, 0.0912], ["O", "1a", 0.7957, 0.9766, 0.3349], ["F", "1a", 0.2617, 0.9839, 0.6627], ["F", "1a", 0.2739, 0.236, 0.9098], ["F", "1a", 0.7669, 0.4891, 0.3361]]}}, "notes_on_the_results": {"notes": ["The states at the Fermi level are averaged over about 0.1 eV. Its bands overlap so little that this average may be what gives it most of them, so they and the Sommerfeld coefficient are only rough.", "Through its 4 to 5 O and 1 to 2 F, each Mn shares edges with 2 Mn, and corners with 8 Mn (Mn–O/F–Mn 121 to 134°).", "No other structure of this formula was found to lie lower.", "The magnetic order is undecided, since the lowest states are too close to rank with confidence.", "Occupations of the d shells' natural orbitals, out of 1 for each spin, with U = 1.7 eV on Mn: Mn1, majority 0.99 × 3, 0.54, 0.53 and minority 0.30, 0.27, 0.13, 0.11, 0.09; Mn2, majority 0.99 × 2, 0.98, 0.59, 0.53 and minority 0.29, 0.24, 0.13, 0.11, 0.10; Mn3, majority 0.99 × 3, 0.56, 0.51 and minority 0.29, 0.26, 0.13, 0.12, 0.10; Mn4, majority 0.99 × 3, 0.55, 0.52 and minority 0.30, 0.27, 0.13, 0.12, 0.09. Other sites are left out.", "The electrons with a U may settle in several states, and this is the lowest that a search found in this cell.", "Any gap is under 0.05 eV, as the valence and conduction bands touch or nearly do.", "The crystal comes out as a metal with its U, which suits insulators: a U favours moments, and an order of charges or orbitals that would open a gap can be missed."]}, "run_times": {"relaxation_and_ground_state": ["The learned potential PET-OMat, first guess at the structure, which DFT may not use (24 atoms): 9 s on 4 vCPUs (Intel Xeon).", "r²SCAN+U single point, 66 runs (spin-polarised): from 20 s (24 atoms, 80 k-points, light settings) to 3.1 min (24 atoms, 392 k-points) on 16 vCPUs, summing to 44 min.", "r²SCAN+U single point, 6 runs (24 atoms, 24 k-points, spin-polarised, light settings): 29 to 50 s each on 4 vCPUs (Intel Xeon), summing to 3.5 min.", "r²SCAN+U search for the lowest filling of the orbitals, 2 runs (24 atoms, 12 k-points, spin-polarised, light settings): 40 to 63 s each on 4 vCPUs (Intel Xeon).", "r²SCAN+U relaxation, 5 runs (24 atoms, spin-polarised): from 83 s (80 k-points, 8 steps) to 3.7 min (160 k-points, 7 steps) on 16 vCPUs (Intel Xeon), summing to 11 min.", "r²SCAN+U single point with band energies, 4 runs (24 atoms, 392 k-points, spin-polarised): from 2.7 min (bands at 30 k-points) to 4.5 min (bands at 250 k-points) on 16 vCPUs (Intel Xeon), summing to 14 min.", "Together these used 19 vCPU-hours."]}}